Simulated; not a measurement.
{"formula": "La2AuScTe5", "space_group": "Cmc2_1", "property": "relaxed structure and formation energy", "method": {"name": "r²SCAN+rVV10", "program": "dft"}, "notes": ["A learned potential took the relaxation's first steps, and DFT finished it. No distortion of lower symmetry was looked for, except any that an order of spins or orbitals brings, so the crystal may be unstable against one.", "The values with spin–orbit coupling rest on a further run, with no atom moved. All the others leave it out.", "The hull is built from a list of measured and predicted phases of these elements, in the same method. Most of those were relaxed by a learned potential and then loosely by DFT, which in a few left the potential's cell as it was.", "In our tests the cohesive energies of 22 transition metals missed by 0.4 eV per atom on average, and a compound carries its elements' errors in proportion.", "A label such as La1 counts that element's sites, in the structure's order.", "Our list of phases has no other structure of this formula, so none was compared.", "Its band edges weren't searched for again with spin–orbit coupling, so its gap with that may be too wide. Its two gaps alone don't show whether spin–orbit coupling has inverted the bands.", "Without spin–orbit coupling, a narrow gap in r²SCAN+rVV10 of a compound of Sb, Te, Hg or Tl can be too wide as well as too narrow."], "caution": "Some of these results are doubtful; see the notes after them.", "structure": {"cell": {"a": 4.347, "b": 18.966, "c": 12.997}, "sites": [["La", "4a", 0, 0.115, 0], ["La", "4a", 0, 0.1242, 0.3813], ["Au", "4a", 0, 0.4252, 0.2371], ["Sc", "4a", 0, 0.1871, 0.6803], ["Te", "4a", 0, 0.042, 0.6249], ["Te", "4a", 0, 0.2898, 0.0283], ["Te", "4a", 0, 0.3007, 0.343], ["Te", "4a", 0, 0.3484, 0.6885], ["Te", "4a", 0, 0.499, 0.9164]], "relaxed_in": "r²SCAN+rVV10", "before_relaxation": {"source": "a calculated one from the Alexandria database", "space_group": "Cmc2_1", "cell": {"a": 4.364, "b": 19.117, "c": 13.054}, "sites": [["La", "4a", 0, 0.1148, 0], ["La", "4a", 0, 0.1247, 0.3816], ["Au", "4a", 0, 0.4246, 0.2368], ["Sc", "4a", 0, 0.187, 0.6804], ["Te", "4a", 0, 0.0426, 0.6218], ["Te", "4a", 0, 0.2892, 0.0279], ["Te", "4a", 0, 0.3004, 0.3449], ["Te", "4a", 0, 0.3478, 0.6887], ["Te", "4a", 0, 0.4987, 0.9164]]}}, "values": {"formation_energy_eV_per_atom": -1.439, "energy_above_hull_meV_per_atom": 37, "cohesive_energy_eV_per_atom": 4.66, "band_gap_eV": 0.14, "gap_is_direct": true, "least_direct_gap_eV": 0.14, "density_g_per_cm3": 7.18, "volume_Å3_per_atom": 29.76, "magnetic_order": "none", "formation_energy_with_spin_orbit_eV_per_atom": -1.433, "band_gap_with_spin_orbit_eV": 0.13, "least_direct_gap_with_spin_orbit_eV": 0.13, "dimensions_of_bonding": 3, "is_polar": true, "nearest_neighbours_Å": {"Au–Te": 2.69, "Sc–Te": 2.85, "La–Te": 3.22}, "neighbours": {"La1 and La2": "8 Te at 3.22 to 3.53 Å", "Au": "4 Te (2 at 2.69, 1 at 2.73 and 1 at 2.74 Å) and 2 Sc at 3.13 Å [AuTe₄, with angles of 91, 108, 110 and 118°]", "Sc": "6 Te at 2.85 to 3.06 Å and 2 Au at 3.13 Å [ScTe₆ octahedron, angles 83 to 104°]", "Te1": "2 Au at 2.69 Å, 1 Sc at 2.85 Å and 2 La at 3.39 and 3.53 Å", "Te2": "2 Sc at 2.97 Å (94° apart) and 3 La (2 at 3.32 and 1 at 3.34 Å)", "Te3": "1 Au at 2.73 Å, 2 Sc at 3.04 Å and 3 La at 3.38 Å", "Te4": "1 Sc at 3.06 Å and 4 La (2 at 3.35 and 2 at 3.36 Å)", "Te5": "1 Au at 2.74 Å and 4 La (2 at 3.22 and 2 at 3.28 Å)"}, "lowest_mixture_of_other_formulas": [{"formula": "La3ScTe6", "space_group": "Pnnm", "share_of_atoms": 0.37, "formation_energy_eV_per_atom": -1.788, "structure_is_by_analogy": true}, {"formula": "LaTe2", "space_group": "P4bm", "share_of_atoms": 0.333, "formation_energy_eV_per_atom": -1.642, "structure_is_from": "the Materials Project"}, {"formula": "Sc2Te3", "space_group": "Fddd", "share_of_atoms": 0.185, "formation_energy_eV_per_atom": -1.442, "structure_is_from": "the Materials Project"}, {"formula": "Au", "share_of_atoms": 0.111}], "energy_above_that_mixture_meV_per_atom": 37}, "notes_on_the_results": {"notes": ["With a gap as narrow as this crystal's, r²SCAN+rVV10 can put the wrong valley lowest, as it does in Ge.", "Through its 8 Te, La1 shares faces with 3 La, edges with 3 La, 2 Au and 3 Sc, and corners with 4 La, 2 Au and 3 Sc. Through its 8 Te, La2 shares faces with 3 La and 1 Sc, edges with 3 La and 2 Sc, and corners with 4 La, 5 Au and 2 Sc. Through its 4 Te, Au shares edges with 2 La and 2 Sc, and corners with 7 La and 2 Au (Au–Te–Au 108°). Through its 6 Te, Sc shares a face with 1 La, edges with 5 La, 2 Au and 2 Sc, and corners with 5 La.", "The formation energy is relative to double hcp La, fcc Au, hcp Sc (ferromagnetic in r²SCAN+rVV10, unlike the real metal; the moments lower that metal by about 40 meV per Sc atom) and trigonal Te.", "No moments survive from a start with parallel spins.", "The band gap is direct, at Γ."], "on_the_method": {"known_error": "On compounds with a large volume per atom in our tests, it missed measured formation enthalpies by 0.06 eV per atom and volumes by 1.7% on average. Its competing phases and elements may have used any of our builds. Put on one zero, their energies agreed within 0.13 meV per atom in nine of ten, but about one magnetic run in fifty ended in another state."}}, "run_times": {"relaxation_and_ground_state": ["The learned potential PET-MAD, first guess at the structure, which DFT may not use (18 atoms): 20 s on 4 vCPUs (AMD EPYC).", "r²SCAN+rVV10 single point, 4 runs (18 atoms): from 25 s (24 k-points, light settings) to 52 s (20 k-points, spin-polarised) on 4 vCPUs (AMD EPYC), summing to 2.5 min.", "r²SCAN+rVV10 single point (18 atoms, 80 k-points): 21 s on 16 vCPUs (AMD EPYC).", "r²SCAN+rVV10 relaxation (18 atoms, 40 k-points, 6 steps): 29 s on 16 vCPUs (AMD EPYC).", "r²SCAN+rVV10 single point with band energies, 2 runs (18 atoms, 80 k-points): 23 s (bands at 4 k-points) and 54 s (bands at 69 k-points) on 16 vCPUs (AMD EPYC).", "r²SCAN+rVV10+SOC single point with band energies (18 atoms, 24 k-points, bands at 9 k-points): 57 s on 16 vCPUs (AMD EPYC).", "Together these used 60 vCPU-minutes."]}}